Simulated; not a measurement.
{"property": "hyperfine couplings of a paramagnetic defect, as ESR and ENDOR would see them", "host": "monoclinic HfO₂", "formula": "HfO2", "defect": "Si on a site of Hf next to an interstitial N", "symbol": "Si_Hf–N_i", "charge": 2, "spin_S": "1/2", "method": "Every coupling is calculated by DFT, and not measured, in the plane-wave PAW program VASP 6.6.1 (a patched build), with the tensors as in Szász, Hornos, Marsman and Gali (Phys. Rev. B 88, 075202). Each is under its method's name: the screened hybrid HSE06; DD-PBE0, an unscreened hybrid with a share of 1/ε∞ = 0.22 of exact exchange (with ε∞ from r²SCAN in our DFT code); the meta-GGA r²SCAN; or the GGA PBEsol. With less exact exchange a trapped carrier tends to spread further. The cell has 144 sites, on r²SCAN's lattice from our DFT code, with the Γ point alone, a cutoff of 400 eV and the PAW files Hf_sv, N, O and Si_GW. The starting structure and the spin came from an earlier search over sites, shapes and spins, in r²SCAN and HSE06 in our DFT code. HSE06 relaxed it at that spin, aiming at forces under 0.05 eV/Å. Each method was then made self-consistent at that one structure and spin, from HSE06's orbitals. The contact term includes VASP's perturbative term for the core's polarisation at N and O, which VASP finds with a GGA's potential in every method. It leaves out the frozen core's polarisation at Hf and Si. No quadrupole coupling is given for Hf, as the field gradient there depends too much on the PAW file or on spin–orbit coupling. The calculation is scalar-relativistic, with no spin–orbit coupling, and so has no g shift and no orbital term. It has no vibrations either. Nuclear spins, moments and abundances are from EasySpin's table, after Stone (IAEA INDC(NDS)-0658 and 0650).", "lab_check": "For nuclei other than transition-metal guests' own, the method passed its check against 73 measured couplings of 45 centres: HSE06's median error in a coupling's size was 7%, with 65 within 30%. DD-PBE0's was 7%, r²SCAN's 10% and PBEsol's 19%. HSE06's median error in 16 measured quadrupole couplings' sizes was 8%, and 58 of 71 centres had the point group of their source's model. Signs weren't checked, and many of the measured values were read from abstracts or from others' tables. Another 8 measured centres have no finished calculation.", "known_error": "In tests in HSE06 on a few centres, the largest coupling of the atom with the most spin changed by up to 7% in a cell twice as large (5 centres, in SiC, AlN, Si₃N₄ and HfO₂), by up to 3% with a higher cutoff and finer grids (9 centres), and by under 1% when relaxed further (10). In the first two of those tests, weaker couplings changed by up to 11% and 6%. All of those were at the Γ point. For five more centres in smaller cells of InGaZnO₄, In₂O₃ and ZnO, three of them at a mean-value point, the higher cutoff and finer grids changed none by over 4%. In narrower gaps the spin reaches further, and the errors are larger: for Se⁺ in Si, in PBEsol, 512 sites on a mesh changed the nearest Si's coupling by about 20%, and a weaker one by over a factor of two. Each PAW file was tested on a few small radicals or free ions, against all-electron X2C in PySCF in the same functional, with the coupling's operator by our own code. Each isotope below has VASP's error in a for the worst test with s-like spin, and for the worst with pure p or d spin, whose a comes from polarisation alone, where there was such a test. Those errors are percentages of the all-electron HSE06 value, and a positive one lies on the side away from zero. With p or d spin, much of r²SCAN's and PBEsol's difference from HSE06 in a is this error in the core's treatment, so b and the atoms' spins compare the functionals more fairly. The field gradients weren't tested in that way. Quadrupole couplings of B, Zn, Ga, Ge and In may be somewhat off. Searching 61 defects again, with three times the random moves, found a lower state at 7 of their 183 stable charges (4%).", "definitions": "Couplings are for H = S·A·I, with the state's whole spin S, and include the sign of the isotope's magnetic moment. The isotropic part a is the contact term. The axial part b is half of the dipolar principal value of largest size, so an axial tensor has a + 2b along its axis and a − b across it. At g = 2, 28.0 MHz splits a line by 1 mT. Vzz is the electric field gradient's principal value of largest size, and η is |Vxx − Vyy|/|Vzz|. In the methods other than HSE06, b and Vzz are from the principal values whose axes lie nearest to HSE06's. An atom's spin is the net spin, in electrons, of all the space that is nearer to it than to any other atom, so a vacancy's is shared among its neighbours. The parts by angular momentum are those within its PAW sphere, which misses much of a diffuse orbital and can take in some of a neighbour's. Places are in Å from the defect's middle. They and the axes are in the Cartesian frame of the primitive cell below. A small v is a vacancy.", "structure_in_HSE06": {"in_words": "One Si lies 0.79 Å from a 7-fold site of Hf, with 4 O at 1.64 to 1.85 Å and 1 N at 1.78 Å. One N lies between the sites, with 2 O at 1.30 to 1.32 Å and 1 Si at 1.78 Å. Those two atoms are 1.78 Å apart.", "atoms_as_element_x_y_z_spin": ["Si -0.23 -0.83 0.22 0.01", "N 0.23 0.83 -0.22 0.59", "O 1.31 1.29 0.34 0.20", "O -0.50 1.59 -1.01 0.12", "O 0.93 -1.74 -0.49 0.01", "O -1.64 -1.25 1.03 0.00", "O 0.56 -0.79 1.77 0.00", "O -1.17 -1.01 -1.36 0.00", "O -1.44 1.65 1.47 0.01", "O 2.00 1.91 -2.18 0.00", "Hf -0.61 -2.28 2.80 0.00"]}, "spin_on_all_atoms_by_element": {"HSE06": {"Hf": 0.03, "N": 0.59, "O": 0.38, "Si": 0.01}, "DD-PBE0": {"Hf": 0.03, "N": 0.58, "O": 0.39, "Si": 0.01}, "r²SCAN": {"Hf": 0.03, "N": 0.57, "O": 0.4, "Si": 0.0}, "PBEsol": {"Hf": 0.04, "N": 0.52, "O": 0.43, "Si": 0.01}}, "isotopes": {"¹⁴N": {"I": "1", "γ/2π_MHz/T": 3.078, "Q_barn": 0.02044, "natural_abundance_percent": 99.632, "tests_on_radicals": {"with s-like spin": {"all_electron_a_in_HSE06_MHz": 127, "VASP's_error_percent": {"HSE06": 2, "r²SCAN": 13, "PBEsol": 5}}, "with pure p spin": {"all_electron_a_in_HSE06_MHz": 26.2, "VASP's_error_percent": {"HSE06": 6, "r²SCAN": 67, "PBEsol": 22}}, "VASP's_error_in_b_in_HSE06_percent": 3}}, "²⁹Si": {"I": "1/2", "γ/2π_MHz/T": -8.465, "natural_abundance_percent": 4.6832, "tests_on_radicals": {"with s-like spin": {"all_electron_a_in_HSE06_MHz": -416, "VASP's_error_percent": {"HSE06": 1, "r²SCAN": -5, "PBEsol": 2}}, "with pure p spin": {"all_electron_a_in_HSE06_MHz": -145, "VASP's_error_percent": {"HSE06": 3, "r²SCAN": -15, "PBEsol": 8}}, "VASP's_error_in_b_in_HSE06_percent": -1}}, "¹⁷O": {"I": "5/2", "γ/2π_MHz/T": -5.774, "Q_barn": -0.0256, "natural_abundance_percent": 0.038, "tests_on_radicals": {"with s-like spin": {"all_electron_a_in_HSE06_MHz": -275, "VASP's_error_percent": {"HSE06": 3, "r²SCAN": 15, "PBEsol": 6}}, "with pure p spin": {"all_electron_a_in_HSE06_MHz": -58.8, "VASP's_error_percent": {"HSE06": 5, "r²SCAN": 69, "PBEsol": 19}}, "VASP's_error_in_b_in_HSE06_percent": 2}}, "¹⁷⁷Hf": {"I": "7/2", "γ/2π_MHz/T": 1.728, "Q_barn": 3.37, "natural_abundance_percent": 18.6, "tests_on_radicals": {"with pure d spin": "none", "with s-like spin": {"all_electron_a_in_HSE06_MHz": 511, "VASP's_error_percent": {"HSE06": 10, "r²SCAN": 10, "PBEsol": 12}}, "VASP's_error_in_b_in_HSE06_percent": -7}}}, "about_the_shells": "No symmetry was imposed on the runs. The approximate point group has those of the crystal's operations that keep the nearby atoms within 0.07 Å (0.2 Å in a flexible network, if its bonds match), and the main spins and their couplings within 15%, in HSE06 or on a mesh if one was run. Spins and tensors are averaged over it, since the supercell and its k-point often have less symmetry than the defect. Where they split like nuclei by more than that, the group found is too low. A shell is the nuclei of one element that lie about as far from the defect's middle and whose principal values match within about 5% of the largest, by symmetry or by chance. Its values are their mean, and its place, neighbours and axis are those of one of them. Only the defect's own atoms, those with the most spin and the most strongly coupled are given, and none that lies nearly as close to the defect's image in the next cell. The values are for one frozen structure, whose spin can be gathered on fewer atoms than ESR finds. A real centre that hops or tunnels between like distortions shows their average, and one on another of the host's sites may differ.", "approximate_point_group": "C1", "shells": [{"nucleus": "¹⁴N", "count": 1, "role": "the defect's own and the one with the most spin in HSE06", "place_Å": "0.23 0.83 -0.22", "neighbours": "2 O at 1.30 to 1.32 Å and 1 Si at 1.78 Å", "spin_on_each_atom": {"HSE06": 0.586, "DD-PBE0": 0.579, "r²SCAN": 0.572, "PBEsol": 0.517}, "spin_in_its_sphere_in_HSE06": {"s": 0.022, "p": 0.433}, "isotropic_a_MHz": {"HSE06": 40.2, "DD-PBE0": 37.8, "r²SCAN": 52.3, "PBEsol": 21.9}, "core's_part_of_a_in_HSE06_MHz": -37.2, "axial_b_MHz": {"HSE06": 37.2, "DD-PBE0": 36.8, "r²SCAN": 37.2, "PBEsol": 32.4}, "principal_values_in_HSE06_MHz": [115, 3.18, 2.74], "axis_of_b_in_HSE06": "-0.52 0.34 0.78", "quadrupole_coupling_eQVzz/h_MHz": {"HSE06": 4.81, "DD-PBE0": 4.83, "r²SCAN": 4.93, "PBEsol": 4.87}, "η_in_HSE06": 0.56}, {"nucleus": "²⁹Si", "count": 1, "role": "the defect's own", "place_Å": "-0.23 -0.83 0.22", "from_the_nearest_atom_with_the_most_spin_Å": 1.78, "neighbours": "4 O at 1.64 to 1.85 Å and 1 N at 1.78 Å", "spin_on_each_atom": {"HSE06": 0.005, "DD-PBE0": 0.006, "r²SCAN": 0.003, "PBEsol": 0.009}, "spin_in_its_sphere_in_HSE06": {"s": -0.003, "p": -0.005, "d": 0.004}, "isotropic_a_MHz": {"HSE06": 25.8, "DD-PBE0": 25.0, "r²SCAN": 27.9, "PBEsol": 17.9}, "axial_b_MHz": {"HSE06": -0.82, "DD-PBE0": -0.81, "r²SCAN": -0.86, "PBEsol": -0.83}, "principal_values_in_HSE06_MHz": [27.2, 26.1, 24.2], "axis_of_b_in_HSE06": "-0.64 0.42 0.64"}, {"nucleus": "¹⁷O", "count": 1, "place_Å": "1.31 1.29 0.34", "from_the_nearest_atom_with_the_most_spin_Å": 1.3, "neighbours": "1 N at 1.30 Å and 2 Hf at 2.18 to 2.41 Å", "spin_on_each_atom": {"HSE06": 0.204, "DD-PBE0": 0.205, "r²SCAN": 0.201, "PBEsol": 0.211}, "spin_in_its_sphere_in_HSE06": {"s": 0.004, "p": 0.156}, "isotropic_a_MHz": {"HSE06": -22.1, "DD-PBE0": -20.4, "r²SCAN": -30.6, "PBEsol": -9.12}, "core's_part_of_a_in_HSE06_MHz": 29.0, "axial_b_MHz": {"HSE06": -37.4, "DD-PBE0": -37.3, "r²SCAN": -36.4, "PBEsol": -35.8}, "principal_values_in_HSE06_MHz": [-96.9, 16.8, 13.8], "axis_of_b_in_HSE06": "-0.48 0.43 0.76", "quadrupole_coupling_eQVzz/h_MHz": {"HSE06": -12.6, "DD-PBE0": -12.5, "r²SCAN": -12.5, "PBEsol": -11.7}, "η_in_HSE06": 0.29}, {"nucleus": "¹⁷O", "count": 1, "place_Å": "-0.50 1.59 -1.01", "from_the_nearest_atom_with_the_most_spin_Å": 1.32, "neighbours": "1 N at 1.32 Å and 3 Hf at 2.26 to 2.74 Å", "spin_on_each_atom": {"HSE06": 0.125, "DD-PBE0": 0.126, "r²SCAN": 0.128, "PBEsol": 0.137}, "spin_in_its_sphere_in_HSE06": {"s": 0.002, "p": 0.089}, "isotropic_a_MHz": {"HSE06": -15.6, "DD-PBE0": -14.6, "r²SCAN": -22.9, "PBEsol": -8.11}, "core's_part_of_a_in_HSE06_MHz": 16.8, "axial_b_MHz": {"HSE06": -23.6, "DD-PBE0": -23.7, "r²SCAN": -23.8, "PBEsol": -23.5}, "principal_values_in_HSE06_MHz": [-62.8, 9.66, 6.4], "axis_of_b_in_HSE06": "-0.53 0.39 0.76", "quadrupole_coupling_eQVzz/h_MHz": {"HSE06": -13.3, "DD-PBE0": -13.3, "r²SCAN": -13.1, "PBEsol": -12.3}, "η_in_HSE06": 0.3}, {"nucleus": "¹⁷⁷Hf", "count": 1, "place_Å": "-2.42 2.58 -0.18", "from_the_nearest_atom_with_the_most_spin_Å": 3.18, "neighbours": "7 O at 2.01 to 2.31 Å", "spin_on_each_atom": {"HSE06": 0.012, "DD-PBE0": 0.012, "r²SCAN": 0.013, "PBEsol": 0.015}, "spin_in_its_sphere_in_HSE06": {"s": 0.001, "p": 0.002, "d": 0.008}, "isotropic_a_MHz": {"HSE06": 21.5, "DD-PBE0": 21.8, "r²SCAN": 22.8, "PBEsol": 25.2}, "axial_b_MHz": {"HSE06": 2.79, "DD-PBE0": 2.85, "r²SCAN": 2.84, "PBEsol": 3.34}, "principal_values_in_HSE06_MHz": [27.0, 18.9, 18.5], "axis_of_b_in_HSE06": "0.87 -0.43 -0.23"}, {"nucleus": "¹⁷O", "count": 1, "place_Å": "-1.44 1.65 1.47", "from_the_nearest_atom_with_the_most_spin_Å": 2.51, "neighbours": "3 Hf at 2.05 to 2.13 Å", "spin_on_each_atom": {"HSE06": 0.012, "DD-PBE0": 0.012, "r²SCAN": 0.014, "PBEsol": 0.015}, "spin_in_its_sphere_in_HSE06": {"s": 0.001, "p": 0.008}, "isotropic_a_MHz": {"HSE06": -5.05, "DD-PBE0": -5.0, "r²SCAN": -6.04, "PBEsol": -4.89}, "core's_part_of_a_in_HSE06_MHz": 1.31, "axial_b_MHz": {"HSE06": -2.09, "DD-PBE0": -2.09, "r²SCAN": -2.35, "PBEsol": -2.25}, "principal_values_in_HSE06_MHz": [-9.22, -3.07, -2.86], "axis_of_b_in_HSE06": "-0.54 0.63 0.56", "quadrupole_coupling_eQVzz/h_MHz": {"HSE06": 0.47, "DD-PBE0": 0.48, "r²SCAN": 0.52, "PBEsol": 0.51}, "η_in_HSE06": 1.0}, {"nucleus": "¹⁷O", "count": 1, "place_Å": "0.93 -1.74 -0.49", "from_the_nearest_atom_with_the_most_spin_Å": 2.68, "neighbours": "1 Si at 1.64 Å and 2 Hf at 2.08 to 2.15 Å", "spin_on_each_atom": {"HSE06": 0.012, "DD-PBE0": 0.013, "r²SCAN": 0.014, "PBEsol": 0.016}, "spin_in_its_sphere_in_HSE06": {"s": 0.001, "p": 0.01}, "isotropic_a_MHz": {"HSE06": -3.79, "DD-PBE0": -3.76, "r²SCAN": -4.46, "PBEsol": -3.61}, "core's_part_of_a_in_HSE06_MHz": 1.71, "axial_b_MHz": {"HSE06": -2.44, "DD-PBE0": -2.46, "r²SCAN": -2.78, "PBEsol": -2.8}, "principal_values_in_HSE06_MHz": [-8.66, -1.38, -1.34], "axis_of_b_in_HSE06": "-0.03 0.99 -0.16", "quadrupole_coupling_eQVzz/h_MHz": {"HSE06": -3.31, "DD-PBE0": -3.29, "r²SCAN": -3.13, "PBEsol": -3.02}, "η_in_HSE06": 0.16}, {"nucleus": "¹⁷⁷Hf", "count": 1, "place_Å": "0.33 3.06 -2.51", "from_the_nearest_atom_with_the_most_spin_Å": 3.2, "neighbours": "7 O at 1.99 to 2.26 Å", "spin_on_each_atom": {"HSE06": 0.003, "DD-PBE0": 0.003, "r²SCAN": 0.003, "PBEsol": 0.003}, "spin_in_its_sphere_in_HSE06": {"d": 0.001}, "isotropic_a_MHz": {"HSE06": 5.8, "DD-PBE0": 5.89, "r²SCAN": 5.92, "PBEsol": 6.49}, "axial_b_MHz": {"HSE06": 0.89, "DD-PBE0": 0.91, "r²SCAN": 0.91, "PBEsol": 1.04}, "principal_values_in_HSE06_MHz": [7.58, 5.03, 4.81], "axis_of_b_in_HSE06": "0.31 0.77 -0.56"}], "agreement_between_methods": {"about": "Each is against HSE06. The overlap is 1 − Σ|s − s′|/Σ(|s| + |s′|) over all atoms, and is 1 where their spins are the same. The counts and the mean are over the shells above that have a principal value of 5 MHz or more in HSE06, and the mean is of the changes' sizes, in the principal value whose axis lies nearest to that of HSE06's largest. DD-PBE0 has nearly HSE06's share of exact exchange in this host, so their agreement is little test.", "DD-PBE0": {"overlap_of_the_atoms'_spins": 0.99, "shells_with_the_same_sign_of_a": "8 of 8", "same_strongest_shell": true, "mean_change_in_the_largest_principal_value_percent": 2}, "r²SCAN": {"overlap_of_the_atoms'_spins": 0.98, "shells_with_the_same_sign_of_a": "8 of 8", "same_strongest_shell": true, "mean_change_in_the_largest_principal_value_percent": 10}, "PBEsol": {"overlap_of_the_atoms'_spins": 0.93, "shells_with_the_same_sign_of_a": "8 of 8", "same_strongest_shell": true, "mean_change_in_the_largest_principal_value_percent": 16}}, "host_crystal": {"space_group": "P2_1/c", "primitive_cell_Å": ["5.1136 0.0000 -0.0068", "0.0000 5.1816 0.0000", "-0.8647 0.0000 5.2237"], "supercell_matrix": [[-1, 2, -1], [1, 2, 1], [2, -1, -1]], "nearest_image_Å": 12.4}, "run_times": ["a rough start in PBEsol or PBEsol+U, an HSE06 relaxation, and the couplings in HSE06 and then in the three other methods, in VASP (145 atoms): 9,339 s on 16 vCPUs (AMD EPYC)."]}